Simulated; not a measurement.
{"formula": "C9H14Cl3HgN", "space_group": "Ama2", "property": "refractive index and optical absorption", "method": {"name": "r²SCAN+rVV10 by independent particles, moved to HSE06's gap, without excitons, local fields, phonons or spin–orbit coupling", "program": "dft", "known_error": "In our tests on 54 crystals with direct gaps over 1.2 eV, it missed the refractive index measured below the gap by 3% on average, while Abbe numbers were about a quarter too high, and absorption near the edge was often only half the measured."}, "notes": ["Local fields would lower the index and the absorption most for light polarised perpendicular to its chains. If p, d or f levels of Hg form a band edge, spin–orbit coupling mixes them, which can brighten a weak or forbidden transition, though not one that parity forbids, and can shrink the spread between polarisations.", "The onsets rest on HSE06's gap, which is too narrow in such halides, and leave out excitons, which lower a real edge and so take back part of that error. In our tests on five, that gap lay from 1.5 eV under the measured edge of absorption to 0.3 above it.", "The remaining notes are on the crystal's structure and ground state.", "The gap in r²SCAN+rVV10 is typically 20 to 30% too narrow, by our tests."], "values": {"refractive_index_at_long_wavelengths": 1.73, "electronic_permittivity": 2.98, "refractive_index_at_589_nm": 1.76, "refractive_index_at_589_nm_by_polarisation": {"along a": 1.63, "along b": 1.84, "along c": 1.81}, "birefringence_at_long_wavelengths": 0.183, "birefringence_at_589_nm": 0.202, "abbe_number": 28, "onset_of_direct_absorption_at_1_per_μm_eV": 4.46, "onset_above_band_gap_eV": 0.07, "onset_of_direct_absorption_at_10_per_μm_eV": 4.88, "direct_absorption_at_589_nm_per_μm": 0, "efficiency_of_an_ideal_solar_cell_0.5_μm_thick_by_direct_absorption_percent": 0.0}, "structure": {"cell": {"a": 7.204, "b": 14.358, "c": 12.369}, "sites": [["N", "4b", 0.25, 0.1924, -0.0015], ["H", "4b", 0.25, 0.006, -0.001], ["H", "4b", 0.25, 0.1367, 0.3692], ["H", "4b", 0.25, 0.2432, 0.2133], ["H", "4b", 0.25, 0.3322, 0.9508], ["H", "4b", 0.25, 0.4017, 0.6563], ["H", "4b", 0.25, 0.4672, 0.8422], ["H", "8c", 0.0412, 0.3126, 0.4817], ["H", "8c", 0.0812, 0.1003, 0.9067], ["H", "8c", 0.0836, 0.2176, 0.8609], ["H", "8c", 0.1253, 0.3101, 0.072], ["Hg", "4b", 0.25, 0.0557, 0.6564], ["C", "4b", 0.25, 0.0128, 0.2726], ["C", "4b", 0.25, 0.0354, 0.0798], ["C", "4b", 0.25, 0.1085, 0.2878], ["C", "4b", 0.25, 0.1311, 0.0963], ["C", "4b", 0.25, 0.1688, 0.1996], ["C", "4b", 0.25, 0.2937, 0.0264], ["C", "4b", 0.25, 0.4764, 0.6686], ["C", "8c", 0.0799, 0.1727, 0.9319], ["Cl", "4a", 0, 0, 0.5167], ["Cl", "4b", 0.25, 0.2238, 0.6495], ["Cl", "4b", 0.25, 0.4323, 0.2902]], "relaxed_in": "r²SCAN+rVV10", "starting_structure": "a measured one from the Crystallography Open Database"}, "ground_state": {"method": "r²SCAN+rVV10", "program": "dft", "energy_above_hull_meV_per_atom": 135, "magnetic_order": "none"}, "notes_on_the_results": {"notes": ["Every transition is moved up by 0.86 eV, which makes the least direct gap 4.45 eV, as in HSE06. The band gap in HSE06 is 4.39 eV, and without phonons nothing is absorbed between the two.", "The transition across r²SCAN+rVV10's least direct gap, at Γ, is weak: its Kane energy 2|p|²/m is 0.61 eV, as a mean over polarisations (1.8 along a, 0.00 along b and 0.00 along c). The first transition at that point whose mean Kane energy is 1 eV or more lies 1.30 eV higher.", "Some polarisation reaches 1 per μm at 4.45 eV, and at 4.84 eV all of them do, a spread of 0.39 eV. By axis, it is first reached at 4.45 eV along a, 4.84 eV along b and 4.61 eV along c.", "Up to 11 eV, the mean ε₂, smoothed by 0.1 eV, has peaks of 1.4 at 5.1 eV, 5.7 at 6.2 eV and 2.1 at 8.9 eV.", "The remaining notes are on the crystal's structure and ground state.", "Its volume ends 5% smaller than in the measured structure from which it began. The calculation leaves out thermal and zero-point expansion."]}, "run_times": {"this_property": ["HSE06 single point with band energies (56 atoms, 8 k-points, bands at 2 k-points): 50 s on 16 vCPUs (AMD EPYC).", "r²SCAN+rVV10 single point with independent-particle optics, 2 runs (56 atoms, 32 k-points): 29 s (1 k-point for the optics, 89 empty bands) and 3.4 min (147 empty bands, k·p interpolation between the k-points) on 16 vCPUs (AMD EPYC).", "Together these used 75 vCPU-minutes."]}}